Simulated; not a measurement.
{"subject": "Diffusion of one Cu adatom on two layers of pseudomorphic W on Mo(110)", "series": ["Adatoms on two layers of pseudomorphic W on Mo(110), in which the adatom changes", "Cu adatoms on Mo(110), with a pseudomorphic cap beneath them, in which the cap changes"], "substrate": "The cell has Mo₄₈W₃₂ and one adatom, in 10.89 × 10.89 Å at 109°, and is 24.4 Å high. It was cut from the bcc crystal (a = 3.143 Å in r²SCAN+rVV10), with close-packed rows along x, and its lowest 32 atoms are held. The added element's arrangement is a chosen model, begun on the sites that continue the metal's own stacking, and wasn't compared with others, such as mixed, clustered or misfitted ones. The clean slab was relaxed in each semilocal method, also from one random shake, which found nothing lower by over 0.02 eV. No other reconstruction was tried, whatever the real face does.", "method": {"r²SCAN+rVV10": "Plane-wave PAW in the DFT code, with a cutoff of 450 eV (the middle of a smooth one), 3 × 3 k-points centred on Γ, Gaussian smearing of 0.15 eV extrapolated to zero, and a dipole correction. Sites and saddles were run without spin, unless a test of each found a lower magnetic state. Each site and saddle is converged to 0.03 eV/Å on DFT's own forces, and each saddle's DFT curvature along its path is negative or nearly zero, unless a doubt says otherwise. Forces had an SCF tolerance of 1e-6 eV an atom, which is looser than the default. Each energy had the default, and the program's search for lower electronic states.", "PBEsol": "Converged in the same way at its own lattice constant (-0.4%), with a cutoff of 420 eV. Its points began at r²SCAN+rVV10's, and it had no search of its own for other sites or paths.", "RPBE": "Converged in the same way at its own lattice constant (+1.0%), with a cutoff of 420 eV. Its points began at r²SCAN+rVV10's, and it had no search of its own for other sites or paths.", "search": "The learned potential PET-MAD-S v1.6.0 and then PET-OMat-S v1.0.0, corrected to this case's 10 r²SCAN+rVV10 points, proposed the structures. From 6 unlike places it found 1 site and traced 2 paths between sites, and 2 exchanges with one surface atom, of which DFT followed the lowest if it came within about 0.6 eV of the hops. Every energy here is DFT's, but which sites a saddle joins, and the stability of each point in other directions, rest on that corrected potential. An exchange that DFT didn't follow can still end far below the adatom's lowest site.", "left_out": "The energies have no zero-point or thermal part, and no spin–orbit coupling. The cell is neutral, and the surface has no defects but those named."}, "known_errors": ["No measurement on a strained, capped, alloyed or partly covered metal was compared. Against 87 measured barriers on flat faces, mostly of metals, r²SCAN+rVV10's median error is 26% (0.08 eV), more often too high than too low, which misses our mark of 20%. Between cases that share an adatom or a substrate and differ by over 0.1 eV, it has the right order in 169 of 186 pairs, with a mean error of 47% of the mean difference. The measurements have errors too, and those of different laboratories sometimes differ severalfold. On the 67 that all three have, the median errors are 25% in r²SCAN+rVV10, 26% in PBEsol and 19% in RPBE.", "Against 26 measured adsorption energies of metal atoms, nearly all on metals, r²SCAN+rVV10's median error is 26% (0.53 eV; always guessing the measured median gives 15%), and it binds too strongly in 21. That misses our mark of 10%.", "A harder search from other starts, begun on another potential, was made for 24 random cases of this sort. It changed none of 31 barriers by over 0.03 eV, and 2 more had a value in only one of the searches. Rearranged structures are only met by chance, and it met one over 0.1 eV below the usual search's lowest in 1 of those cases. In one its lowest site was 1.6 eV (20%) higher.", "In 15 random cases on flat metals, two more layers with a finer k-mesh and more vacuum changed barriers by a mean of 0.01 eV (2% of their mean size) and at most 0.03 eV, and adsorption energies by a mean of 0.04 eV (1% or less of their mean size) and at most 0.14 eV. In 1 case the larger cell gave no barrier. In one more the two cells' lowest sites were unlike structures, 2.8 eV apart.", "In 11 random cases on flat metals, a wider cell changed barriers by a mean of 0.01 eV (3% of their mean size) and at most 0.07 eV, and adsorption energies by a mean of 0.04 eV (1% of their mean size) and at most 0.11 eV. In one more the two cells' lowest sites were unlike structures, 1.1 eV apart."], "meanings": "An adsorption energy is from the clean slab and the free atom, and is negative where the atom binds. A barrier for hopping is the highest saddle on the lowest route that was found from the adatom's lowest site to a copy of it, less that site's energy. A structure counts as rearranged, and not as a site, if an atom of the slab has left its place, or if the adatom lies over 2 Å below where it would touch the slab from above (by covalent radii).", "energies_eV": {"barrier for hopping, in the easiest direction": {"r²SCAN+rVV10": 0.321, "PBEsol": 0.318, "RPBE": 0.251}, "adsorption energy": {"r²SCAN+rVV10": -3.874, "PBEsol": -3.82, "RPBE": -3.027}}, "agreement_between_methods": ["The barrier for hopping spans 0.070 eV among these 3 methods, or 24% of their mean size.", "The adsorption energy spans 0.847 eV among these 3 methods, or 24% of their mean size.", "They agree on the sign of each energy that more than one of them gives."], "rates_per_second": {"about": "At 25, 100, 250 and 400 °C, for crossing one copy of that saddle from the site that its barrier counts from, by transition-state theory with no tunnelling or recrossing. Every method takes r²SCAN+rVV10's prefactors, which treat the adatom alone, on a held slab, as a quantum harmonic oscillator. The prefactors haven't been checked against measurements, and an error of 0.1 eV in a barrier changes a rate 49-fold at 25 °C and 5.6-fold at 400 °C.", "hopping, in the easiest direction": {"prefactor": "8.9e11, 8.9e11, 8.9e11, 8.9e11 (from vibrations of 0.8, 3.7 and 5.6 THz at the site, and 3.2 and 5.9 THz across the saddle)", "r²SCAN+rVV10": "3.3e6, 4.1e7, 7.2e8, 3.5e9", "PBEsol": "3.7e6, 4.5e7, 7.7e8, 3.7e9", "RPBE": "5.1e7, 3.6e8, 3.4e9, 1.2e10", "fastest_over_slowest": "15, 8.8, 4.7, 3.3"}}, "routes_in_r²SCAN+rVV10": {"barrier for hopping, in the easiest direction": "Routes of this height span the whole plane. On the corrected potential one of them has 1 move, of 2.7 Å, and advances by (-0.9, 2.6) Å."}, "sites_and_saddles_in_r²SCAN+rVV10": {"lowest site": {"place": "a long bridge (the lattice's own site)", "nearest_neighbours_A": "2 W at 2.50, 1 W at 2.87, 1 W at 2.90", "height_over_the_clean_slab's_outermost_atom_A": 1.9, "most_displaced_atom_of_the_slab": "W, by 0.05 Å", "adatom's_Bader_charge_e": -0.22, "adatom's_Hirshfeld_moment_muB": 0.0, "change_in_the_work_function_eV": -0.25, "atoms_around_the_adatom_A": "Cu 0.00 0.00 0.00; W 0.95 1.31 -1.90; W -0.92 -1.33 -1.90; W -1.79 1.27 -1.85; W 1.82 -1.29 -1.85; W 0.01 -0.01 -4.06"}, "saddle of the hop": {"energy_over_the_lowest_site_eV": 0.321, "place": "a short bridge", "nearest_neighbours_A": "2 W at 2.48", "height_over_the_clean_slab's_outermost_atom_A": 2.05, "most_displaced_atom_of_the_slab": "W, by 0.04 Å", "adatom's_Bader_charge_e": -0.17, "adatom's_Hirshfeld_moment_muB": 0.0, "change_in_the_work_function_eV": -0.34, "adatom's_rough_share_of_the_motion_along_the_path": 0.98, "atoms_around_the_adatom_A": "Cu 0.00 0.00 0.00; W -1.40 0.01 -2.05; W 1.40 -0.01 -2.05; W -0.44 -2.55 -2.03; W 0.44 2.55 -2.03; W 2.28 -2.57 -2.04; W -2.28 2.57 -2.04"}}, "clean_surface": {"work_function_eV": {"r²SCAN+rVV10": 4.96, "PBEsol": 4.92, "RPBE": 4.67}, "top_layer's_d_band_centre_from_the_Fermi_level_eV": {"r²SCAN+rVV10": {"W": -0.01}}}, "free_atom": {"moment_muB": {"r²SCAN+rVV10": 1.0, "PBEsol": 1.0, "RPBE": 1.0}}, "run_times": ["r²SCAN+rVV10 relaxation of a bulk metal in the DFT code (1 atoms): 9 s on 8 vCPUs (AMD EPYC).", "r²SCAN+rVV10 relaxation of a clean slab (80 atoms): 528 s on 16 vCPUs (AMD EPYC).", "search for sites and paths on the learned potential PET-MAD-S v1.6.0 (81 atoms): 174 s on 8 vCPUs (Intel Xeon).", "r²SCAN+rVV10 single points that steer the search in the DFT code, 2 runs (81 atoms): 158 to 211 s each on 16 vCPUs (AMD EPYC, Intel Xeon).", "search for sites and paths on the learned potential PET-OMat-S v1.0.0, corrected to the DFT points so far, 2 runs (81 atoms): 171 to 241 s each on 8 vCPUs (AMD EPYC, Intel Xeon).", "r²SCAN+rVV10 points that settle a minimum, and its search for lower states, in the DFT code (81 atoms): 1,951 s on 16 vCPUs (Intel Xeon).", "r²SCAN+rVV10 points that settle a saddle, and its search for lower states, in the DFT code (81 atoms): 1,212 s on 16 vCPUs (AMD EPYC).", "r²SCAN+rVV10 single point of a clean slab, with the search for lower states, in the DFT code (80 atoms): 653 s on 16 vCPUs (AMD EPYC).", "r²SCAN+rVV10 states of a free atom in the DFT code (1 atoms): 31 s on 8 vCPUs (AMD EPYC).", "r²SCAN+rVV10 single points for the adatom's vibrations in the DFT code, 2 runs (81 atoms): 279 to 510 s each on 16 vCPUs (AMD EPYC, Intel Xeon 6975P-C).", "PBEsol relaxation of a bulk metal in the DFT code (1 atoms): 7 s on 8 vCPUs (AMD EPYC).", "PBEsol relaxation of a clean slab, 2 runs (80 atoms): 25 to 271 s each on 16 vCPUs (AMD EPYC).", "PBEsol single point of a clean slab, with the search for lower states, in the DFT code (80 atoms): 441 s on 16 vCPUs (AMD EPYC).", "PBEsol states of a free atom in the DFT code (1 atoms): 11 s on 8 vCPUs (AMD EPYC).", "PBEsol points that settle a minimum, and its search for lower states, in the DFT code (81 atoms): 614 s on 16 vCPUs (Intel Xeon).", "PBEsol points that settle a saddle, and its search for lower states, in the DFT code (81 atoms): 325 s on 16 vCPUs (AMD EPYC).", "RPBE relaxation of a bulk metal in the DFT code (1 atoms): 7 s on 8 vCPUs (AMD EPYC).", "RPBE relaxation of a clean slab, 2 runs (80 atoms): 27 to 314 s each on 16 vCPUs (AMD EPYC).", "RPBE single point of a clean slab, with the search for lower states, in the DFT code (80 atoms): 508 s on 16 vCPUs (AMD EPYC).", "RPBE states of a free atom in the DFT code (1 atoms): 11 s on 8 vCPUs (AMD EPYC).", "RPBE points that settle a minimum, and its search for lower states, in the DFT code (81 atoms): 696 s on 16 vCPUs (Intel Xeon 6975P-C).", "RPBE points that settle a saddle, and its search for lower states, in the DFT code (81 atoms): 386 s on 16 vCPUs (AMD EPYC)."]}